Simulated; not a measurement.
{"formula": "ZnIn2Se4", "space_group": "I-4", "property": "vacancy", "of": {"defect": "Se vacancy", "charge": 0}, "method": {"name": "r²SCAN+rVV10 supercell, relaxed in a fixed cell", "program": "dft", "known_error": "In 25 pure metals the vacancy's energy was 0.3 eV from the measured one on average and up to 1.1 eV off, and five vacancies other than O's in compounds with a gap were 0.2 to 1.1 eV too low; no alloy or metallic compound was checked, and of magnetic compounds only two oxides, whose O vacancies were 0.3 and 0.9 eV too high."}, "notes": ["It is in a supercell of 63 atoms that repeats every 11.5 Å.", "In the compound the chemical potential of Se is at most its element's, and wherever it is lower, the vacancy costs less by as much.", "Only the neutral defect was calculated, though in a crystal with a gap a charged one may cost less.", "The remaining notes are on the crystal's structure and ground state.", "The gap in r²SCAN+rVV10 is typically 20 to 30% too narrow, by our tests."], "structure": {"cell": {"a": 5.702, "c": 11.535}, "sites": [["Zn", "2a", 0, 0, 0], ["In", "2b", 0, 0, 0.5], ["In", "2c", 0, 0.5, 0.25], ["Se", "8g", 0.2153, 0.2635, 0.8685]], "relaxed_in": "r²SCAN+rVV10", "starting_structure": "a measured one from the Crystallography Open Database"}, "values": {"formation_energy_with_its_atom_put_in_its_element_eV": 2.25, "the_same_with_no_atom_moved_eV": 3.3, "element_as": "trigonal Se (space group P3_121)", "change_of_net_moment_muB": 0.0}, "ground_state": {"method": "r²SCAN+rVV10", "program": "dft", "energy_above_hull_meV_per_atom": 0, "magnetic_order": "none"}, "notes_on_the_results": {"notes": ["Relaxing moves the nearest atoms: 1 Zn by 0.57 Å outwards; 2 In by 0.46 Å inwards on average. The only distance that shortens by 0.4 Å or more, to under 3.6 Å, is In–In, from 4.06 to 2.94 Å.", "The crystal's gap in r²SCAN+rVV10 is 1.47 eV, and the vacancy leaves no level deep in it, and no free electrons or holes. Its filled levels lie in the valence band or near it, so any electrons that it frees lie that low, which doesn't rule out a deep donor.", "A learned potential (PET-OMat) gave DFT its first guess, and found no other low minimum by pushing the atoms around this vacancy. From the undistorted crystal, DFT reached the same energy."]}, "run_times": {"this_property": ["The learned potential PET-OMat, relaxations of a supercell with a vacancy (62 atoms, 1 defect position): 41 s on 16 vCPUs (AMD EPYC).", "r²SCAN+rVV10 relaxation in a fixed cell, 3 runs (4 k-points): from 51 s (62 atoms, 6 steps) to 1.8 min (62 atoms, 10 steps) on 16 vCPUs (Intel Xeon), summing to 3.7 min.", "r²SCAN+rVV10 single point, 6 runs (62 atoms): from 35 s (4 k-points) to 2.3 min (3×3×3 k-mesh) on 16 vCPUs (Intel Xeon), summing to 6.7 min.", "r²SCAN+rVV10 single point, 2 runs (7 atoms): 8 s (36 k-points) and 27 s (243 k-points) on 4 vCPUs (Intel Xeon).", "Together these used 3.0 vCPU-hours.", "Its runs, timed or not, include those on the perfect crystal, but not any shared ones behind its element's energy."]}}